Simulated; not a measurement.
{"formula": "HfZrNiSi2", "space_group": "C2/m", "property": "band gap", "method": {"name": "HSE06, without phonons or spin–orbit coupling", "program": "dft", "known_error": "In our tests HSE06 closed several narrow gaps, of up to 0.3 eV, and an optical one of 0.75 eV. A zero can also be false where the real crystal has a lower symmetry."}, "values": {"band_gap_eV": 0.0}, "structure": {"cell": {"a": 9.775, "b": 3.865, "c": 9.424, "beta": 117.89}, "sites": [["Hf", "4i", 0.0015, 0, 0.1746], ["Zr", "4i", 0.1901, 0, 0.6029], ["Ni", "4i", 0.2797, 0, 0.1416], ["Si", "4i", 0.3564, 0, 0.9348], ["Si", "4i", 0.4838, 0, 0.6201]], "relaxed_in": "r²SCAN", "starting_structure": "a calculated one from the Open Quantum Materials Database"}, "ground_state": {"method": "r²SCAN", "program": "dft", "energy_above_hull_meV_per_atom": 6, "band_gap_eV": 0.0, "band_gap_with_spin_orbit_eV": 0.0, "magnetic_order": "none"}, "run_times": {"this_property": ["HSE06 single point with band energies (10 atoms, 135 k-points, bands at 11 k-points): 42 s on 16 vCPUs (AMD EPYC)."]}}